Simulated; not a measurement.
{"material": "amorphous SiO₂/largely crystalline HfO₂ with an oxide layer of 75% Ti and 25% Eu", "family": "dipole layers between amorphous silica and largely crystalline hafnia", "design": {"dopant": "Eu", "codopant": "Ti", "share": 75}, "added_cations_1e14_per_cm2": {"Eu": 1.81, "Ti": 5.44}, "method": "Learned potentials made this structure. NEP89 quenched the two films, and PET-MAD relaxed them, and then, with every mass set to 25 u, melted the middle of the stack at 5000 K, held it at 3200 K for 4.5 ps, cooled it to 1400 K in 9 ps and then to 100 K, and relaxed it. r²SCAN in VASP at 420 eV (PAW, Γ point, dipole correction) then relaxed it for up to 12 steps, towards 0.12 eV/Å. Atoms tagged 0 stayed where the potentials put them, and those tagged 2 moved as one body. A threshold shift is the vacuum step of a blank, which is the same stack with a layer of HfO₂, less this stack's. The learned potential is poor for open 4f shells, so it melted Y in place of Eu, and only the DFT relaxation tells the two apart. There Eu is trivalent, with its 4f electrons held in the core, so their levels are left out of the gap. Our DFT code has no PAW file of Eu, Gd or Yb with 4f in the core, so VASP calculated these cells. The undoped ones are our DFT code's.", "check_against_measurements": "This method missed its check: for six elements, differences between mean shifts were 0.32 V off, where 0.25 was allowed and predicting no change gives 0.44. That supports a large change's direction, and not its size. The other quantities are unchecked. No measured shift was compared for Eu. Measured with Ti alone, in other stacks: about +0.25 V for 1 nm of its oxide (Maeng et al., Applied Physics Letters 96, 082905, 2010).", "limits": "There is no silicon channel, gate metal or fixed charge, and the layer was put at the interface by hand. The potentials have no explicit long-range electrostatics. PET-MAD's energies favour large dipoles more than r²SCAN's do, so it probably exaggerates differences between layers. The slab's free faces can set its gap. The melt's height is fixed by an assumed volume for each oxide, which the added thickness mostly repeats.", "note": "This is one small glass. Its step scatters from glass to glass by 0.6 to 1.2 V, depending on the layer, so only the mean of many is a prediction. A state's shares are of its weight inside VASP's PAW spheres, and another division would give other shares.", "zero_of_the_shifts": "The blank only adds HfO₂ to HfO₂, which should shift nothing, yet its vacuum step lies 0.26 ± 0.05 V from that of the stack with no layer, for an unknown cause. So the zero of these shifts is unsure by about that much, and those from the blank were mostly more negative than the measured ones. This layer's mean shift is negative from the blank and positive from the stack with no layer, so the calculation doesn't show which way it moves a threshold.", "threshold_shift_of_all_cells_V": {"mean": -0.197, "standard_error": 0.057, "cells": 125, "mean_from_the_stack_with_no_layer": 0.061}, "r2SCAN": {"vacuum_step_hafnia_less_silica_eV": -1.734, "slab_gap_eV": 3.11, "highest_filled_state_shares": {"O": 0.95, "Si": 0.01, "Hf": 0.03, "Eu": 0.0, "Ti": 0.01}, "lowest_empty_state_shares": {"O": 0.09, "Si": 0.0, "Hf": 0.06, "Eu": 0.0, "Ti": 0.85}, "threshold_shift_V": -0.043, "largest_force_left_eV_per_angstrom": 0.09, "dopants": {"Eu": {"effective_coordination_number": 6.4, "oxygen_bond_angstrom": 2.374, "share_of_its_oxygens_on_Si": 0.23, "share_of_its_oxygens_on_Hf": 0.85}, "Ti": {"effective_coordination_number": 4.25, "oxygen_bond_angstrom": 1.876, "share_of_its_oxygens_on_Si": 0.36, "share_of_its_oxygens_on_Hf": 0.68}}, "Si_O_Si_bridges": 40, "oxygens_on_one_Si": 16, "O_O_bonds": 0}, "structure_from_the_learned_potentials": {"cell_angstrom": [10.5, 10.5, 30.0], "elements": "O O Si O Si Si Si O O O O Si O O O O O O O Si O Si O Si O Si Si O O Si O Si O O O O O Si O O Si O Si Si O O Si O O O O Si Si O O O Si O Si O O O O O O O O Si O Si Si O O O O O Hf O O Hf Hf Hf O O Hf O O O O O Hf O O Hf Hf Hf Hf O O O O O Hf O Hf O O O Hf O O O O O O O Hf Hf Hf Hf Hf O Hf Hf O O O O O O Hf O O Hf O O O Hf O O Hf O O O O O O O Eu Ti O O O Eu O O O Ti Ti O O O O O Ti Ti Ti", "tags": "10101110010010010110101010010010010000111011101000000100111001110110001011212111111121122221121212111121122121122222111111212111111121111221111111111111111111111111111", "positions_angstrom": [[3.495, 1.406, 10.351], [4.858, 1.587, 7.953], [4.942, 6.79, 9.821], [4.294, 5.002, 7.031], [10.38, 5.58, 14.337], [2.556, 1.83, 11.619], [6.093, 5.34, 15.059], [9.667, 4.363, 6.436], [8.791, 8.791, 8.579], [2.855, 0.8, 12.831], [9.619, 6.216, 8.099], [8.195, 3.984, 7.056], [4.019, 5.741, 10.654], [8.882, 0.385, 5.484], [7.023, 5.058, 6.7], [9.427, 2.864, 10.816], [2.601, 3.229, 6.22], [2.809, 3.458, 11.885], [7.727, 4.778, 11.28], [2.325, 1.642, 6.32], [1.806, 7.813, 11.728], [7.65, 1.052, 6.33], [6.314, 6.48, 13.975], [9.894, 7.629, 8.835], [5.203, 4.275, 12.366], [5.708, 5.776, 7.288], [1.197, 8.036, 6.56], [4.24, 8.363, 12.499], [0.794, 8.129, 8.157], [0.125, 5.529, 7.005], [5.906, 7.862, 10.565], [8.999, 10.402, 8.585], [2.305, 1.253, 7.924], [1.362, 2.636, 17.901], [0.942, 1.291, 5.578], [7.701, 0.554, 7.882], [5.988, 5.991, 8.876], [3.509, 1.893, 8.83], [10.051, 8.807, 12.763], [7.757, 1.066, 14.934], [3.729, 4.816, 11.967], [0.524, 9.231, 5.707], [6.623, 3.729, 11.934], [4.19, 3.028, 15.516], [1.104, 5.296, 15.333], [8.339, 3.732, 8.653], [2.905, 7.524, 12.896], [3.242, 3.494, 8.84], [4.696, 9.592, 7.396], [5.389, 7.23, 6.626], [7.774, 2.646, 6.277], [4.857, 0.524, 6.695], [4.173, 8.086, 7.304], [0.117, 6.296, 12.908], [3.883, 7.493, 8.798], [3.593, 0.827, 5.711], [8.121, 3.561, 10.209], [2.694, 8.095, 19.954], [0.213, 7.579, 11.922], [1.544, 5.079, 7.665], [6.196, 0.616, 5.797], [9.421, 1.019, 12.758], [1.03, 1.524, 11.179], [10.055, 7.409, 10.447], [0.556, 6.672, 5.939], [9.311, 0.365, 10.117], [3.141, 5.911, 13.025], [10.387, 0.167, 6.064], [2.803, 8.039, 6.443], [2.924, 4.26, 7.435], [9.928, 1.393, 11.241], [10.269, 0.291, 7.675], [4.892, 2.689, 21.377], [8.363, 0.971, 21.671], [5.987, 4.5, 22.692], [7.529, 1.678, 17.915], [1.712, 6.247, 23.669], [2.426, 6.224, 21.736], [4.69, 4.31, 19.553], [1.296, 6.592, 19.746], [8.537, 4.504, 19.605], [5.797, 9.616, 18.924], [1.692, 4.631, 19.458], [8.41, 8.031, 21.68], [9.398, 0.998, 23.447], [7.302, 2.757, 20.11], [4.945, 2.738, 16.913], [5.986, 1.0, 22.699], [8.184, 2.748, 23.793], [3.042, 7.998, 23.63], [6.875, 6.253, 22.074], [6.5, 9.765, 17.045], [6.207, 6.324, 16.46], [1.713, 9.744, 23.672], [3.865, 7.962, 21.751], [6.876, 2.749, 22.074], [5.725, 2.728, 18.684], [8.182, 6.242, 23.789], [6.967, 4.608, 18.202], [3.525, 5.444, 17.394], [0.042, 8.464, 19.629], [2.487, 9.763, 21.82], [9.399, 4.499, 23.434], [9.298, 10.419, 17.889], [8.332, 5.726, 16.827], [3.038, 0.996, 23.62], [10.461, 2.74, 22.73], [7.305, 9.347, 13.236], [6.876, 9.75, 22.077], [8.342, 4.5, 21.71], [8.576, 7.468, 17.918], [8.181, 9.744, 23.8], [10.46, 6.246, 22.733], [10.46, 9.744, 22.742], [5.985, 8.0, 22.701], [0.673, 4.493, 24.507], [4.023, 4.498, 21.752], [3.927, 0.958, 21.729], [6.195, 0.964, 13.575], [1.302, 2.621, 19.911], [1.708, 4.727, 17.161], [9.783, 2.93, 19.811], [9.398, 7.998, 23.442], [1.638, 9.89, 19.686], [3.04, 4.5, 23.619], [1.417, 10.186, 17.721], [5.13, 9.889, 14.472], [4.96, 9.674, 21.069], [0.213, 0.734, 20.159], [5.09, 7.804, 18.739], [5.176, 5.882, 18.344], [7.51, 9.703, 19.964], [0.672, 0.998, 24.516], [8.794, 1.115, 19.615], [5.676, 0.227, 11.774], [9.829, 6.106, 20.085], [2.571, 3.037, 15.757], [1.711, 2.745, 23.667], [0.671, 7.993, 24.514], [5.118, 0.925, 19.149], [1.237, 1.328, 16.329], [7.329, 6.342, 20.076], [0.224, 10.33, 15.131], [2.396, 2.922, 21.73], [1.105, 6.704, 17.774], [6.723, 2.752, 10.595], [9.611, 4.689, 17.807], [2.738, 1.091, 19.998], [10.424, 8.621, 16.918], [8.653, 2.939, 14.651], [4.76, 2.033, 14.37], [9.678, 4.168, 13.88], [4.731, 4.512, 15.045], [6.585, 8.346, 15.144], [4.896, 6.284, 21.248], [8.586, 9.174, 15.565], [2.491, 8.358, 14.244], [7.966, 0.352, 16.712], [5.881, 8.988, 11.998], [7.44, 4.352, 15.405], [9.36, 6.486, 15.283], [9.882, 2.299, 15.793], [2.841, 0.383, 15.626], [7.184, 2.82, 13.172], [9.371, 9.993, 13.926], [3.294, 10.085, 14.162], [8.822, 7.633, 19.801]]}, "structure_after_r2SCAN": {"cell_angstrom": [10.5, 10.5, 30.0], "elements": "O O Si O Si Si Si O O O O Si O O O O O O O Si O Si O Si O Si Si O O Si O Si O O O O O Si O O Si O Si Si O O Si O O O O Si Si O O O Si O Si O O O O O O O O Si O Si Si O O O O O Hf O O Hf Hf Hf O O Hf O O O O O Hf O O Hf Hf Hf Hf O O O O O Hf O Hf O O O Hf O O O O O O O Hf Hf Hf Hf Hf O Hf Hf O O O O O O Hf O O Hf O O O Hf O O Hf O O O O O O O Eu Ti O O O Eu O O O Ti Ti O O O O O Ti Ti Ti", "tags": "10101110010010010110101010010010010000111011101000000100111001110110001011212111111121122221121212111121122121122222111111212111111121111221111111111111111111111111111", "positions_angstrom": [[3.428, 1.39, 10.348], [4.858, 1.587, 7.953], [4.921, 6.766, 9.812], [4.294, 5.002, 7.031], [10.194, 5.551, 14.32], [2.458, 1.795, 11.598], [5.902, 5.159, 14.992], [9.667, 4.363, 6.436], [8.791, 8.791, 8.579], [2.726, 0.753, 12.816], [9.619, 6.216, 8.099], [8.195, 3.984, 7.056], [3.986, 5.73, 10.643], [8.882, 0.385, 5.484], [7.023, 5.058, 6.7], [9.341, 2.875, 10.843], [2.601, 3.229, 6.22], [2.671, 3.431, 11.84], [7.589, 4.742, 11.277], [2.325, 1.642, 6.32], [1.718, 7.827, 11.756], [7.65, 1.052, 6.33], [6.179, 6.29, 13.914], [9.894, 7.629, 8.835], [5.061, 4.154, 12.311], [5.708, 5.776, 7.288], [1.197, 8.036, 6.56], [4.214, 8.237, 12.488], [0.794, 8.129, 8.157], [0.125, 5.529, 7.005], [5.892, 7.852, 10.528], [8.999, 10.402, 8.585], [2.305, 1.253, 7.924], [1.128, 2.52, 17.873], [0.942, 1.291, 5.578], [7.701, 0.554, 7.882], [5.988, 5.991, 8.876], [3.509, 1.893, 8.83], [9.92, 8.848, 12.714], [7.607, 0.989, 14.921], [3.616, 4.771, 11.918], [0.524, 9.231, 5.707], [6.49, 3.653, 11.866], [3.959, 2.923, 15.463], [0.896, 5.201, 15.322], [8.339, 3.732, 8.653], [2.835, 7.475, 12.886], [3.242, 3.494, 8.84], [4.696, 9.592, 7.396], [5.389, 7.23, 6.626], [7.774, 2.646, 6.277], [4.857, 0.524, 6.695], [4.173, 8.086, 7.304], [-0.012, 6.351, 12.95], [3.883, 7.493, 8.798], [3.593, 0.827, 5.711], [8.046, 3.557, 10.192], [2.363, 7.956, 19.918], [0.123, 7.602, 11.93], [1.544, 5.079, 7.665], [6.196, 0.616, 5.797], [9.301, 1.076, 12.798], [0.931, 1.486, 11.173], [10.015, 7.397, 10.445], [0.556, 6.672, 5.939], [9.242, 0.368, 10.132], [3.019, 5.855, 12.984], [10.387, 0.167, 6.064], [2.803, 8.039, 6.443], [2.924, 4.26, 7.435], [9.833, 1.401, 11.258], [10.269, 0.291, 7.675], [4.549, 2.548, 21.342], [8.015, 0.818, 21.616], [5.64, 4.359, 22.623], [7.264, 1.562, 17.887], [1.365, 6.106, 23.6], [2.082, 6.095, 21.687], [4.47, 4.181, 19.519], [0.978, 6.431, 19.744], [8.257, 4.351, 19.556], [5.45, 9.484, 18.871], [1.411, 4.484, 19.469], [8.059, 7.882, 21.626], [9.05, 0.857, 23.377], [7.004, 2.615, 20.072], [4.697, 2.647, 16.869], [5.638, 0.859, 22.63], [7.836, 2.607, 23.724], [2.695, 7.857, 23.561], [6.528, 6.112, 22.004], [6.244, 9.613, 17.033], [5.972, 6.13, 16.407], [1.366, 9.603, 23.603], [3.526, 7.825, 21.695], [6.529, 2.608, 22.005], [5.466, 2.596, 18.626], [7.834, 6.101, 23.72], [6.734, 4.454, 18.15], [3.286, 5.285, 17.375], [-0.271, 8.312, 19.557], [2.153, 9.623, 21.774], [9.052, 4.358, 23.365], [9.006, 10.285, 17.899], [8.088, 5.533, 16.768], [2.691, 0.855, 23.551], [10.114, 2.599, 22.661], [7.179, 9.337, 13.196], [6.529, 9.609, 22.008], [8.001, 4.362, 21.652], [8.273, 7.281, 17.863], [7.834, 9.603, 23.73], [10.113, 6.105, 22.664], [10.112, 9.603, 22.673], [5.638, 7.859, 22.632], [0.326, 4.352, 24.437], [3.696, 4.353, 21.692], [3.588, 0.823, 21.679], [6.044, 0.914, 13.573], [0.994, 2.472, 19.868], [1.471, 4.603, 17.145], [9.484, 2.779, 19.757], [9.051, 7.857, 23.373], [1.312, 9.748, 19.673], [2.693, 4.359, 23.549], [1.154, 10.082, 17.718], [4.994, 9.834, 14.449], [4.62, 9.537, 21.003], [-0.106, 0.597, 20.141], [4.809, 7.652, 18.686], [4.947, 5.737, 18.292], [7.155, 9.553, 19.911], [0.325, 0.857, 24.446], [8.488, 0.978, 19.587], [5.531, 0.236, 11.767], [9.506, 5.959, 20.047], [2.343, 2.912, 15.7], [1.364, 2.604, 23.598], [0.324, 7.852, 24.445], [4.827, 0.815, 19.085], [1.075, 1.216, 16.31], [6.986, 6.193, 20.014], [0.063, 10.253, 15.122], [2.061, 2.765, 21.683], [0.858, 6.528, 17.777], [6.644, 2.72, 10.502], [9.359, 4.55, 17.788], [2.419, 0.936, 19.956], [10.19, 8.456, 16.904], [8.574, 2.813, 14.496], [4.567, 1.921, 14.343], [9.476, 4.179, 13.788], [4.506, 4.391, 14.972], [6.392, 8.187, 15.09], [4.549, 6.146, 21.218], [8.387, 9.11, 15.529], [2.439, 8.3, 14.243], [7.693, 0.209, 16.697], [5.796, 8.985, 11.936], [7.249, 4.181, 15.339], [9.15, 6.405, 15.294], [9.808, 2.261, 15.667], [2.707, 0.278, 15.691], [7.027, 2.71, 13.091], [9.198, 9.979, 13.921], [3.168, 10.059, 14.174], [8.49, 7.494, 19.735]]}, "run_times": ["melt and quench of 2 cells with the learned potential PET-MAD, 64 runs (167 atoms): 2,162 to 5,588 s each on 4 vCPUs (AMD EPYC, Intel Xeon).", "r²SCAN relaxation in VASP, 128 runs (167 atoms): 905 to 18,581 s each on 16 vCPUs (AMD EPYC, Intel Xeon).", "HSE06 single point in VASP, 4 runs (167 atoms): 1,545 to 2,309 s each on 16 vCPUs (AMD EPYC)."]}